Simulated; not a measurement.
{"formula": "Sc3FeCo8", "space_group": "R3m", "property": "magnetocrystalline anisotropy and orbital moments", "method": {"name": "r²SCAN with spin–orbit coupling, in the projected form, by second variation, summed by tetrahedra, without the spins' canting", "program": "dft", "known_error": "On 20 ferromagnetic metals in our tests, given their measured structures and orders, it had the measured easy direction for 16 and the anisotropy constant within a factor of two for 10, but another order can reverse its sign. r²SCAN has no unique form for spins that can tilt. On 60 random magnets with small cells, in the DFT code but with smearing, older PAW data and coarser k-meshes, the spin–orbit part in its multicollinear form, which we trust less, differed from the projected form's by a median of 21%, and had the other sign for 6."}, "notes": ["The anisotropy is for 0 K, and includes the dipolar energy. We haven't tested the orbital moments against measurements.", "An element's sites are numbered as they come in the structure.", "The remaining notes are on the crystal's structure and ground state.", "r²SCAN puts the magnetic metals Cr, Fe and Co too low in energy beside many of their compounds, so one that has been made can seem unstable, most of all where that element is among its competing phases.", "r²SCAN can give a metal moments that are too large, or that the real one lacks, and can choose the wrong order."], "structure": {"cell": {"a": 4.81, "c": 23.617}, "sites": [["Sc", "3a", 0, 0, 0], ["Sc", "3a", 0, 0, 0.1279], ["Sc", "3a", 0, 0, 0.5077], ["Fe", "3a", 0, 0, 0.6291], ["Co", "3a", 0, 0, 0.3152], ["Co", "3a", 0, 0, 0.8154], ["Co", "9b", 0.1657, 0.8343, 0.9005], ["Co", "9b", 0.1681, 0.8319, 0.3973]], "relaxed_in": "r²SCAN", "starting_structure": "a calculated one from the Alexandria database"}, "values": {"anisotropy_constant_MJ_per_m3": -0.18, "anisotropy_energy_meV_per_magnetic_atom": -0.02, "easy_plane_at_right_angles_to": "c", "direction_is_clear_of_the_k_point_error": true, "field_that_turns_it_out_of_the_plane_T": 0.46, "spin_magnetisation_T": 1.0, "orbital_moments_μB": {"spins along c": {"Sc1": -0.019, "Sc2": -0.017, "Sc3": -0.016, "Fe": 0.082, "Co1": 0.098, "Co2": 0.087, "Co3": 0.086, "Co4": 0.081}, "spins along a": {"Sc1": -0.017, "Sc2": -0.015, "Sc3": -0.017, "Fe": 0.086, "Co1": 0.082, "Co2": 0.081, "Co3": 0.086, "Co4": 0.087}}}, "ground_state": {"method": "r²SCAN", "program": "dft", "energy_above_hull_meV_per_atom": 40, "magnetic_order": "ferromagnetic"}, "notes_on_the_results": {"notes": ["Spin–orbit coupling is added to the collinear state by second variation. In r²SCAN the spin moments within atomic spheres are Sc1 −0.39, Sc2 −0.44, Sc3 −0.39, Fe 3.20, Co1 1.79, Co2 1.60, Co3 1.70, Co4 1.69 μB. The magnetic atoms are taken to be those of Fe, Co1, Co2, Co3 and Co4.", "The spins lie in the plane at right angles to c. Along c they cost 0.0202 meV per magnetic atom more, so K = −0.184 MJ/m³, to within about 0.019 from the k-points and how they are summed.", "In meV per magnetic atom, the energy along a less that along c is made of −0.0144 from spin–orbit coupling in second variation with smearing, −0.0022 from removing the smearing and −0.0035 from the dipolar fields between the atoms (without a sample's shape). Half the change in each element's spin–orbit energy is Sc +0.0007, Fe −0.0064, Co −0.0082. That splits what two elements cause together equally between them, and would add up to the first part if second order were exact.", "Orbital moments are means over a site's atoms, projected on orthogonalised (Löwdin) atomic orbitals, in second variation, and positive where parallel to the atom's spin.", "As a magnet it has no easy axis, and so no magnetic hardness.", "The dipolar part is summed over the spin density of the run without spin–orbit coupling. It leaves out each atom's field on itself, taking an atom to be all the points that lie nearest to it.", "In its projected form, r²SCAN sees the spin density only along the direction that is being tested, so a tilt of the spins away from that direction has no exchange field. Symmetry lets the spins cant when they lie along some of these directions. The projected form leaves out the energy of that canting, which can exceed the whole anisotropy, and reverse its sign.", "The finest k-mesh has 6,912 points. The directions' energies are summed on it by tetrahedra, which have no smearing but converge more slowly with the k-mesh. The density, the spin and orbital moments and the elements' shares have a Gaussian smearing of 0.1 eV. The PAW data and the cutoff, of 561 eV, are the defaults of the DFT code."]}, "run_times": {"this_property": ["r²SCAN single point (12 atoms, 256 k-points, spin-polarised): 31 s on 8 vCPUs (Intel Xeon).", "NumPy and SciPy, dipolar sum over the spin density: 5 s on 8 vCPUs (Intel Xeon).", "r²SCAN single point with force-theorem magnetic anisotropy, continued from the converged state, 2 runs (12 atoms, 256 k-points, spin-polarised): 3.7 min (2,048-point k-mesh for the non-self-consistent bands) and 9.0 min (6,912-point k-mesh for the non-self-consistent bands) on 8 vCPUs (Intel Xeon).", "Together these used 1.8 vCPU-hours."]}}